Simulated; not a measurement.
{"formula": "Sc6Zn2Ga", "space_group": "Immm", "property": "magnetic ground state among collinear orders", "method": {"name": "r²SCAN", "program": "dft", "known_error": "On metals with no moment on V to Ni or in an f shell in our tests, it told rightly whether a magnet has a net moment or is an antiferromagnet in 4 of 7, gave moments to 7 of 18 that have no magnetic order, and made weak magnets' moments several times too large. Its competing phases and elements may have used any of our builds. Put on one zero, their energies agreed within 0.13 meV per atom in nine of ten, but about one magnetic run in fifty ended in another state."}, "structure": {"cell": {"a": 8.952, "b": 9.262, "c": 9.158}, "sites": [["Sc", "8l", 0, 0.1791, 0.2181], ["Sc", "8m", 0.3213, 0, 0.2681], ["Sc", "8n", 0.3018, 0.2452, 0], ["Zn", "4e", 0.1398, 0, 0], ["Zn", "4g", 0, 0.3698, 0], ["Ga", "2b", 0, 0.5, 0.5], ["Ga", "2c", 0.5, 0.5, 0]], "relaxed_in": "r²SCAN", "starting_structure": "a calculated one from the Alexandria database"}, "values": {"magnetic_order": "none", "kind_of_order_is_decided_in_this_method": true, "net_moment_μB_per_formula_unit": 0.0}, "ground_state": {"method": "r²SCAN", "program": "dft", "energy_above_hull_meV_per_atom": 65}, "notes_on_the_results": {"notes": ["No lower state came from starting with parallel or opposed spins. The first, coarse run had moments, which died in the relaxation."]}}